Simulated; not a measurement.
{"formula": "Sm3CuSnS7", "space_group": "P6_3", "property": "Mössbauer parameters", "of": {"nucleus": "119Sn"}, "method": {"name": "r²SCAN", "program": "our DFT code", "known_error": "In our tests its isomer shifts missed 27 measured ones by 0.12 mm/s on average, and its splittings were typically a quarter off, and too large for tin(II)."}, "notes": ["The parameters are for atoms at rest. Velocities are for the γ ray of 23.87 keV. The splitting has the sign of eQVzz, for the excited level's tabulated quadrupole moment Q of −132 mb (Stone, IAEA, INDC(NDS)-0833, 2021).", "The isomer shift is against CaSnO₃ or SnO₂, from the density at the nucleus by a straight line that is fitted to the measured shifts of 27 sites. How well it ranks similar crystals hasn't been tested. Any hyperfine field from the 4f moments of Sm is left out.", "Spin–orbit coupling is left out, which can move the gradients at and beside Sn. In our tests it moved some heavy elements' by next to nothing, and Bi's in Bi₂Se₃ by over half.", "The remaining notes are on the crystal's structure and ground state.", "Sm is calculated as trivalent, with its 4f electrons held in the core, so their moment and levels are left out. Its PAW file is pslibrary's, regenerated with an added f projector that was set by agreement with VASP.", "Sm's empty 4f level may really lie below the conduction band, and narrow the gap.", "r²SCAN puts Cu's and Ag's filled d levels too high, so such a compound's gap is typically 0.6 to 1.1 eV too narrow, and can close.", "The ground state's values with spin–orbit coupling are our DFT code's without it, plus the changes that VASP finds in r²SCAN, since our DFT code can't add it with our PAW files that hold 4f electrons in the core."], "structure": {"cell": {"a": 9.921, "c": 6.256}, "sites": [["Sm", "6c", 0.1484, 0.3596, 0], ["Cu", "2a", 0, 0, 0.0981], ["Sn", "2b", "1/3", "2/3", 0.4317], ["S", "2b", "1/3", "2/3", 0.8114], ["S", "6c", 0.0851, 0.5645, 0.2585], ["S", "6c", 0.1103, 0.2574, 0.5715]], "relaxed_in": "r²SCAN", "starting_structure": "a calculated one from the Materials Project"}, "values": {"sites": {"Sn": {"isomer_shift_mm_per_s": 1.35, "quadrupole_splitting_mm_per_s": 0.24, "Vzz_1e21_V_per_m2": -2.95, "asymmetry": 0, "Vzz_axis": "along c (towards a neighbouring S)"}}}, "ground_state": {"method": "r²SCAN", "program": "our DFT code", "energy_above_hull_meV_per_atom": 0, "magnetic_order_without_4f_moments": "none"}, "notes_on_the_results": {"notes": ["By Löwdin's projections, Sn's valence shell holds 1.16 s and 1.97 p electrons, of which the p orbital along the axis of Vzz holds 0.67 electrons, and the two across it 0.65 each on average. These counts move charge from anions to cations, so they compare only between sites with like neighbours, and to about 0.03 electron. In our tests an imbalance of under 0.2 electron followed the gradient poorly. In a few test crystals an s electron was worth about +3.6 mm/s of shift, and a p electron −0.4."]}, "run_times": {"this_property": ["Our DFT code, r²SCAN single point with electric field gradients (24 atoms, 96 k-points): 18 s on 16 vCPUs (AMD EPYC).", "Our DFT code, r²SCAN single point (24 atoms, 96 k-points): 24 s on 16 vCPUs (AMD EPYC).", "Together these used 11 vCPU-minutes."]}}